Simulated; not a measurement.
{"formula": "NiPt2Cu", "space_group": "P4/mmm", "property": "magnetic moments under pressure", "method": {"name": "r²SCAN, from cells of slightly less and more volume with the shape and atoms relaxed, at 0 K", "program": "dft", "known_error": "In our tests of r²SCAN on three strongly magnetic metals, the net moment's fall with pressure was within 12% of the measured one in two of them, but three times too small in YFe₂, and in 29 crystals whose d ln m/d ln V was 1 or more, another meta-GGA found no magnetic order in half, and typically differed by a factor of two in the rest."}, "notes": ["The values leave out spin–orbit coupling.", "The remaining notes are on the crystal's structure and ground state.", "r²SCAN can give a metal moments that are too large, or that the real one lacks, and can choose the wrong order."], "values": {"log_moment_slope_with_log_volume": 0.9, "hydrostatic_bulk_modulus_GPa": 223}, "structure": {"cell": {"a": 3.862, "c": 3.566}, "sites": [["Ni", "1a", 0, 0, 0], ["Pt", "2e", 0, 0.5, 0.5], ["Cu", "1c", 0.5, 0.5, 0]], "relaxed_in": "r²SCAN", "starting_structure": "a calculated one from the Alexandria database"}, "ground_state": {"method": "r²SCAN", "program": "dft", "energy_above_hull_meV_per_atom": 24, "magnetic_order": "ferromagnetic"}, "notes_on_the_results": {"notes": ["With 2% less and more volume (steps of 0.02 in ln V), and the shape and atoms relaxed, in the same magnetic order, the pressure changes by +4.69 and −4.22 GPa, which is a bulk modulus of 223 GPa. Each 1% of volume changes a by 0.28% and c by 0.44%.", "The integral of the spin density's size, which is 0.39 μB per atom, changes by −1.80% when squeezed and by +1.78% when stretched, so d ln m/d ln V is 0.90. The net moment changes by −0.021 and +0.021 μB per formula unit."]}, "run_times": {"this_property": ["r²SCAN relaxation in a fixed cell, 7 runs (4 atoms, 3,744 k-points, spin-polarised, 1 step): 8 to 26 s each on 16 vCPUs, summing to 1.8 min."]}}